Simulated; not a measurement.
{"formula": "K3Al2Sb3", "space_group": "Cmcm", "property": "electric field gradients and quadrupole couplings", "method": {"name": "r²SCAN+rVV10", "program": "dft", "known_error": "In our tests on 74 crystals, 83 quadrupole couplings of various elements lay typically 10% from the measured ones, and within 25% four times in five, though small ones can be far off."}, "notes": ["The gradients are for atoms at rest. Vzz is the tensor's principal value of largest size. A coupling is the size of eQVzz/h, for the isotope's tabulated quadrupole moment Q (Stone, IAEA, INDC(NDS)-0833, 2021). A site's number counts its element's sites in the structure's order.", "Spin–orbit coupling is left out, which can move the gradients at and beside Sb. In our tests it moved some heavy elements' by next to nothing, and Bi's in Bi₂Se₃ by over half.", "The remaining notes are on the crystal's structure and ground state.", "Without spin–orbit coupling, a narrow gap in r²SCAN+rVV10 of a compound of Sb, Te, Hg or Tl can be too wide as well as too narrow."], "caution": "Some of these results are doubtful; see the notes after them.", "values": {"sites": {"K1": {"Vzz_1e21_V_per_m2": -2.18, "asymmetry": 0.86, "isotope": "39K", "quadrupole_coupling_size_MHz": 3.18, "highest_NQR_line_MHz": 1.78}, "K2": {"Vzz_1e21_V_per_m2": -0.38, "asymmetry": 0.23, "isotope": "39K", "quadrupole_coupling_size_MHz": 0.556, "highest_NQR_line_MHz": 0.281}, "Al": {"Vzz_1e21_V_per_m2": -2.09, "asymmetry": 0.56, "isotope": "27Al", "quadrupole_coupling_size_MHz": 7.41, "highest_NQR_line_MHz": 2.11}, "Sb1": {"Vzz_1e21_V_per_m2": -8.92, "asymmetry": 0.61, "Vzz_axis": "along b", "isotope": "121Sb", "quadrupole_coupling_size_MHz": 117, "highest_NQR_line_MHz": 33.1}, "Sb2": {"Vzz_1e21_V_per_m2": -15.3, "asymmetry": 0.38, "Vzz_axis": "at 86° to its shortest bond (to Al)", "isotope": "121Sb", "quadrupole_coupling_size_MHz": 201, "highest_NQR_line_MHz": 58.8}}}, "structure": {"cell": {"a": 20.839, "b": 7.763, "c": 6.705}, "sites": [["K", "4c", 0, 0.1378, 0.25], ["K", "8g", 0.1794, 0.8251, 0.25], ["Al", "8e", 0.4179, 0, 0], ["Sb", "4c", 0, 0.6894, 0.25], ["Sb", "8g", 0.1507, 0.3091, 0.25]], "relaxed_in": "r²SCAN+rVV10", "starting_structure": "a guess, made by putting other elements into another crystal's structure, and relaxing or resizing it with learned potentials"}, "ground_state": {"method": "r²SCAN+rVV10", "program": "dft", "energy_above_hull_meV_per_atom": 0, "magnetic_order": "none"}, "notes_on_the_results": {"notes": ["By Löwdin's projections, Sb1's p orbital along the axis of Vzz holds 1.45 electrons, and the two across it 1.24 each on average; Sb2's p orbital along the axis of Vzz holds 1.59 electrons, and the two across it 1.28 each on average. These counts move charge from anions to cations, so they compare only between sites with like neighbours, and to about 0.03 electron. In our tests such counts followed large changes of a gradient, but not always those of about 10%.", "Where the asymmetry is near 1, Vzz's sign and axis say little.", "The remaining notes are on the crystal's structure and ground state.", "The crystal's relaxation began in space group P2_1/m with 16 atoms in the primitive cell, and ended within 0.03 Å of the higher symmetry of space group Cmcm."]}, "run_times": {"this_property": ["r²SCAN+rVV10 single point with electric field gradients (16 atoms, 72 k-points): 14 s on 16 vCPUs (Intel Xeon).", "r²SCAN+rVV10 single point (16 atoms, 72 k-points): 19 s on 16 vCPUs (Intel Xeon).", "Together these used 8.8 vCPU-minutes."]}}